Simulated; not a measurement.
{"formula": "La6CoPd3", "space_group": "P2_1/c", "property": "electric field gradients and quadrupole couplings", "method": {"name": "r²SCAN", "program": "our DFT code", "known_error": "In our tests on 74 crystals, 83 quadrupole couplings of various elements lay typically 10% from the measured ones, and within 25% four times in five, though small ones can be far off."}, "notes": ["The gradients are for atoms at rest. Vzz is the tensor's principal value of largest size. A coupling is the size of eQVzz/h, for the isotope's tabulated quadrupole moment Q (Stone, IAEA, INDC(NDS)-0833, 2021). A site's number counts its element's sites in the structure's order.", "The remaining notes are on the crystal's structure and ground state.", "r²SCAN puts the magnetic metals Cr, Fe and Co too low in energy beside many of their compounds, so one that has been made can seem unstable, most of all where that element is among its competing phases."], "caution": "Some of these results are doubtful; see the notes after them.", "values": {"sites": {"La1": {"Vzz_1e21_V_per_m2": -1.86, "asymmetry": 0.96, "isotope": "139La", "quadrupole_coupling_size_MHz": 9.28, "highest_NQR_line_MHz": 1.79}, "La2": {"Vzz_1e21_V_per_m2": 5.16, "asymmetry": 0.46, "isotope": "139La", "quadrupole_coupling_size_MHz": 25.7, "highest_NQR_line_MHz": 5.39}, "La3": {"Vzz_1e21_V_per_m2": 7.23, "asymmetry": 0.52, "isotope": "139La", "quadrupole_coupling_size_MHz": 36.0, "highest_NQR_line_MHz": 7.5}, "Co": {"Vzz_1e21_V_per_m2": -6.25, "asymmetry": 0.99, "isotope": "59Co", "quadrupole_coupling_size_MHz": 63.5, "highest_NQR_line_MHz": 12.2}, "Pd1": {"Vzz_1e21_V_per_m2": 4.73, "asymmetry": 0.54, "isotope": "105Pd", "quadrupole_coupling_size_MHz": 75.6, "highest_NQR_line_MHz": 21.6}, "Pd2": {"Vzz_1e21_V_per_m2": -7.31, "asymmetry": 0.82, "isotope": "105Pd", "quadrupole_coupling_size_MHz": 117, "highest_NQR_line_MHz": 31.8}}}, "structure": {"cell": {"a": 7.025, "b": 7.699, "c": 12.848, "beta": 122.3}, "sites": [["La", "4e", 0.0891, 0.1914, 0.4206], ["La", "4e", 0.2358, 0.6678, 0.4305], ["La", "4e", 0.3984, 0.0572, 0.2448], ["Co", "2a", 0, 0, 0], ["Pd", "2d", 0.5, 0, 0.5], ["Pd", "4e", 0.2011, 0.1049, 0.7488]], "relaxed_in": "r²SCAN", "starting_structure": "a calculated one from the Alexandria database"}, "ground_state": {"method": "r²SCAN", "program": "our DFT code", "energy_above_hull_meV_per_atom": 68, "magnetic_order": "none"}, "notes_on_the_results": {"notes": ["By Löwdin's projections, Co's d orbitals hold 7.99 electrons, and dxy + dx²−y² − (dxz + dyz)/2 − dz² is 0.00, with z along the axis of Vzz. These counts move charge from anions to cations, so they compare only between sites with like neighbours, and to about 0.03 electron. A positive imbalance makes Vzz more positive, but uneven p orbitals, which aren't counted, often outweigh it.", "The gradient at Pd1 and Pd2 is what is left of large parts that cancel. In our repeats of gradients over 0.3 × 10²¹ V/m² that passed our other checks, our DFT code's and VASP's sizes differed by over a quarter at 3 of 36 sites of Pd and 12 of 55 of Pt.", "At La1, La2, La3, Pd1 and Pd2, a coarser mesh of k-points may change the gradient by up to a quarter, or by 0.04 × 10²¹ V/m² where it is small.", "Where the asymmetry is near 1, Vzz's sign and axis say little."]}, "run_times": {"this_property": ["Our DFT code, r²SCAN single point with electric field gradients, 2 runs (20 atoms): 73 s (168 k-points) and 2.2 min (336 k-points) on 16 vCPUs (Intel Xeon).", "Our DFT code, r²SCAN single point (20 atoms, 168 k-points): 2.1 min on 16 vCPUs (Intel Xeon).", "Together these used 88 vCPU-minutes."]}}